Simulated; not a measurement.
{"formula": "SrLa2YSe4", "space_group": "P2/m", "property": "relaxed structure and formation energy", "method": {"name": "r²SCAN+rVV10", "program": "dft"}, "notes": ["A learned potential took the relaxation's first steps, and DFT finished it. No distortion of lower symmetry was looked for, except any that an order of spins or orbitals brings, so the crystal may be unstable against one.", "The hull is built from a list of measured and predicted phases of these elements, in the same method. Most of those were relaxed by a learned potential and then loosely by DFT, which in a few left the potential's cell as it was.", "In our tests the cohesive energies of 22 transition metals missed by 0.4 eV per atom on average, and a compound carries its elements' errors in proportion.", "The states at the Fermi level are averaged over about 0.1 eV.", "A label such as La1 counts that element's sites, in the structure's order.", "Our list of phases has no other structure of this formula, so none was compared."], "values": {"formation_energy_eV_per_atom": -2.204, "energy_above_hull_meV_per_atom": 44, "cohesive_energy_eV_per_atom": 5.4, "band_gap_eV": 0.0, "states_at_fermi_level_per_eV_per_atom": 0.48, "unenhanced_sommerfeld_coefficient_mJ_per_K2_per_mol_of_atoms": 1.12, "density_g_per_cm3": 5.86, "volume_Å3_per_atom": 27.27, "magnetic_order": "none", "dimensions_of_bonding": 3, "is_polar": false, "nearest_neighbours_Å": {"Y–Se": 2.93, "La–Se": 3.01, "Sr–Se": 3.01}, "neighbours": {"Sr": "6 Se at 3.01 Å [SrSe₆ octahedron]", "La1": "6 Se at 3.09 Å [LaSe₆ octahedron, angles 86 to 94°]", "La2": "6 Se (4 at 3.01 and 2 at 3.02 Å) [LaSe₆ octahedron, angles 87 to 93°]", "Y": "6 Se at 2.93 Å [YSe₆ octahedron]", "Se1": "2 Y at 2.93 Å, 1 Sr at 3.01 Å and 3 La (1 at 3.02 and 2 at 3.09 Å)", "Se2": "1 Y at 2.93 Å, 2 Sr at 3.01 Å and 3 La (2 at 3.01 and 1 at 3.09 Å)"}, "lowest_mixture_of_other_formulas": [{"formula": "LaYSe2", "space_group": "R-3m", "share_of_atoms": 0.5, "formation_energy_eV_per_atom": -2.164, "structure_is_by_analogy": true}, {"formula": "LaSe", "space_group": "Fm-3m", "share_of_atoms": 0.25, "formation_energy_eV_per_atom": -2.274, "structure_is_from": "the Materials Project"}, {"formula": "SrSe", "space_group": "Fm-3m", "share_of_atoms": 0.25, "formation_energy_eV_per_atom": -2.388, "structure_is_from": "the Materials Project"}], "energy_above_that_mixture_meV_per_atom": 44}, "structure": {"cell": {"a": 7.362, "b": 4.235, "c": 7.407, "beta": 109.2}, "sites": [["Sr", "1a", 0, 0, 0], ["La", "1f", 0, 0.5, 0.5], ["La", "1g", 0.5, 0, 0.5], ["Y", "1e", 0.5, 0.5, 0], ["Se", "2m", 0.2629, 0, 0.7639], ["Se", "2n", 0.2569, 0.5, 0.2429]], "relaxed_in": "r²SCAN+rVV10", "before_relaxation": {"source": "a calculated one from the Alexandria database", "space_group": "P2/m", "cell": {"a": 7.411, "b": 4.255, "c": 7.438, "beta": 109.08}, "sites": [["Sr", "1a", 0, 0, 0], ["La", "1f", 0, 0.5, 0.5], ["La", "1g", 0.5, 0, 0.5], ["Y", "1e", 0.5, 0.5, 0], ["Se", "2m", 0.2621, 0, 0.7622], ["Se", "2n", 0.2573, 0.5, 0.2446]]}}, "notes_on_the_results": {"notes": ["Through its 6 Se, Sr shares edges with 2 Sr, 6 La and 4 Y, and corners with 6 La. Through its 6 Se, La1 shares edges with 4 Sr, 6 La and 2 Y, and corners with 6 Y. Through its 6 Se, La2 shares edges with 2 Sr, 6 La and 4 Y, and corners with 6 Sr. Through its 6 Se, Y shares edges with 4 Sr, 6 La and 2 Y, and corners with 6 La.", "The formation energy is relative to fcc Sr (ferromagnetic in r²SCAN+rVV10, unlike the real metal; the moments lower that metal by about 8 meV per Sr atom), double hcp La, hcp Y (ferromagnetic in r²SCAN+rVV10, unlike the real metal; the moments lower that metal by about 40 meV per Y atom) and trigonal Se.", "No lower state came from starting with parallel or opposed spins."], "on_the_method": {"known_error": "On compounds with a large volume per atom in our tests, it missed measured formation enthalpies by 0.06 eV per atom and volumes by 1.7% on average. Its competing phases and elements may have used any of our builds. Put on one zero, their energies agreed within 0.13 meV per atom in nine of ten, but about one magnetic run in fifty ended in another state."}}, "run_times": {"relaxation_and_ground_state": ["The learned potential PET-MAD, first guess at the structure, which DFT may not use (8 atoms): 14 s on 4 vCPUs (AMD EPYC).", "r²SCAN+rVV10 single point, 3 runs (8 atoms): from 13 s (144 k-points, light settings) to 22 s (48 k-points, spin-polarised) on 4 vCPUs, summing to 50 s.", "r²SCAN+rVV10 single point, 9 runs: from 8 s (8 atoms, 144 k-points, spin-polarised, light settings) to 18 s (16 atoms, 80 k-points, spin-polarised, light settings) on 16 vCPUs (AMD EPYC), summing to 1.9 min.", "r²SCAN+rVV10 relaxation, 2 runs (8 atoms, 4 steps): 12 s (168 k-points) and 15 s (384 k-points) on 16 vCPUs (AMD EPYC).", "r²SCAN+rVV10 single point with band energies (8 atoms, 224 k-points, bands at 299 k-points): 11 s on 16 vCPUs (AMD EPYC).", "Together these used 44 vCPU-minutes."]}}